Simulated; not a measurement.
{"formula": "Ag3Zn3Ga2", "space_group": "C2/m", "property": "relaxed structure and formation energy", "method": {"name": "r²SCAN", "program": "dft", "known_error": "On alloys and other crystals with few anions or none in our tests, it missed measured formation enthalpies by 0.05 eV per atom and volumes by 1.5% on average. Its competing phases and elements may have used any of our builds. Put on one zero, their energies agreed within 0.13 meV per atom in nine of ten, but about one magnetic run in fifty ended in another state."}, "notes": ["The hull is built from a list of measured and predicted phases of these elements, in the same method. Most of those were relaxed by a learned potential and then loosely by DFT, which in a few left the potential's cell as it was.", "In our tests the cohesive energies of 22 transition metals missed by 0.4 eV per atom on average, and a compound carries its elements' errors in proportion.", "The states at the Fermi level are averaged over about 0.1 eV.", "A label such as Ag1 counts that element's sites, in the structure's order.", "The formation energy is relative to fcc Ag, hcp Zn and α-Ga.", "Our list of phases has no other structure of this formula, so none was compared."], "structure": {"cell": {"a": 12.055, "b": 4.656, "c": 5.05, "beta": 113.09}, "sites": [["Ag", "2a", 0, 0, 0], ["Ag", "4i", 0.1296, 0, 0.5935], ["Zn", "2d", 0, 0.5, 0.5], ["Zn", "4i", 0.3786, 0, 0.8312], ["Ga", "4i", 0.2489, 0, 0.1858]], "relaxed_in": "r²SCAN", "before_relaxation": {"source": "a calculated one from the Alexandria database", "space_group": "C2/m", "cell": {"a": 12.214, "b": 4.744, "c": 5.06, "beta": 112.44}, "sites": [["Ag", "2a", 0, 0, 0], ["Ag", "4i", 0.1292, 0, 0.5985], ["Zn", "2d", 0, 0.5, 0.5], ["Zn", "4i", 0.3787, 0, 0.8393], ["Ga", "4i", 0.2498, 0, 0.1933]]}}, "values": {"formation_energy_eV_per_atom": 0.049, "energy_above_hull_meV_per_atom": 87, "cohesive_energy_eV_per_atom": 2.29, "band_gap_eV": 0.0, "states_at_fermi_level_per_eV_per_atom": 0.21, "unenhanced_sommerfeld_coefficient_mJ_per_K2_per_mol_of_atoms": 0.49, "density_g_per_cm3": 8.4, "volume_Å3_per_atom": 16.3, "magnetic_order": "none", "dimensions_of_bonding": 3, "is_polar": false, "nearest_neighbours_Å": {"Zn–Zn": 2.62, "Ag–Zn": 2.7, "Ag–Ga": 2.74}, "neighbours": {"Ag1": "4 Zn at 2.70 Å, 2 Ga at 2.77 Å and 4 Ag (2 at 2.78 and 2 at 3.03 Å)", "Ag2": "5 Zn (2 at 2.74, 1 at 2.76 and 2 at 3.14 Å), 4 Ga (2 at 2.74, 1 at 2.76 and 1 at 2.94 Å) and 3 Ag (1 at 2.78, 1 at 2.89 and 1 at 3.03 Å) [distorted anticuboctahedron]", "Zn1": "4 Zn (2 at 2.62 and 2 at 3.11 Å), 4 Ag at 2.74 Å and 2 Ga at 2.81 Å", "Zn2": "3 Zn (1 at 2.62, 1 at 2.75 and 1 at 3.11 Å), 5 Ag (2 at 2.70, 1 at 2.76 and 2 at 3.14 Å) and 4 Ga (2 at 2.77, 1 at 2.80 and 1 at 3.01 Å) [distorted anticuboctahedron]", "Ga": "5 Ag at 2.74 to 2.94 Å, 5 Zn at 2.77 to 3.01 Å and 2 Ga at 3.00 Å [anticuboctahedron]"}, "lowest_mixture_of_other_formulas": [{"formula": "Ag6Zn7", "space_group": "R-3m", "share_of_atoms": 0.665, "formation_energy_eV_per_atom": -0.052, "structure_is_from": "Alexandria"}, {"formula": "Ga", "share_of_atoms": 0.233}, {"formula": "Ag4ZnGa", "space_group": "Pnma", "share_of_atoms": 0.102, "formation_energy_eV_per_atom": -0.036, "structure_is_from": "Alexandria"}], "energy_above_that_mixture_meV_per_atom": 87}, "notes_on_the_results": {"notes": ["DFT reaches this structure both by itself and after a learned potential has taken the relaxation's first steps. No distortion of lower symmetry was looked for, except any that an order of spins or orbitals brings, so the crystal may be unstable against one.", "No lower state came from starting with parallel spins."]}, "run_times": {"relaxation_and_ground_state": ["The learned potential PET-MAD, first guess at the structure, which DFT may not use (8 atoms): 11 s on 4 vCPUs (Intel Xeon).", "r²SCAN single point, 5 runs (8 atoms): from 12 s to 24 s (both of those: 256 k-points, spin-polarised, light settings) on 4 vCPUs, summing to 90 s.", "r²SCAN single point (8 atoms, 768 k-points): 9 s on 16 vCPUs (Intel Xeon).", "r²SCAN relaxation, 2 runs (8 atoms): 9 s (315 k-points, 10 steps) and 30 s (768 k-points, 7 steps) on 16 vCPUs.", "r²SCAN relaxation (8 atoms, 120 k-points, 5 steps): 10 s on 4 vCPUs (AMD EPYC).", "r²SCAN single point with band energies (8 atoms, 360 k-points, bands at 468 k-points): 20 s on 16 vCPUs (Intel Xeon).", "Together these used 26 vCPU-minutes."]}}